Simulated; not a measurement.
{"formula": "RaNi4O8", "space_group": "R-3m", "property": "band gap", "method": {"name": "HSE06, without phonons or spin–orbit coupling, but for the values that name the coupling", "program": "dft", "known_error": "In our tests on 44 magnetic insulators of 3d metals, HSE06 missed the measured gap, mostly an edge of absorption, by 0.7 eV on average, and was usually too wide."}, "notes": ["Whether the gap is direct is judged in the zone of the magnetic cell, which is twice as large as the crystal's primitive cell and folds its bands.", "HSE06 can hold up moments and open a false gap in a compound that is really a metal, as many with one d electron or a mixed valence are.", "That is with the moments along c, and is only an estimate, since a magnet's band edges may be other states in the two methods.", "The remaining notes are on the crystal's structure and ground state.", "Rough estimates, from structures that learned potentials relaxed, put some other structures of this formula higher, and DFT didn't calculate them.", "Nearly all the compounds of Ra from which the hull is built are copies of like elements' compounds, so a missing competing phase is likelier than usual.", "r²SCAN+U can choose the wrong magnetic order, or give one to a crystal that really has none."], "values": {"band_gap_eV": 1.56, "gap_type": "indirect, but nearly direct", "least_direct_gap_eV": 1.58, "band_gap_with_spin_orbit_eV": 1.56, "sizes_of_the_largest_moments_within_atomic_spheres_μB": {"Ni": 1.7}}, "structure": {"cell": {"a": 5.678, "c": 19.642}, "sites": [["Ra", "3a", 0, 0, 0], ["Ni", "3b", 0, 0, 0.5], ["Ni", "9d", 0.5, 0, 0.5], ["O", "6c", 0, 0, 0.2155], ["O", "18h", 0.1566, 0.8434, 0.1166]], "relaxed_in": "r²SCAN+U (U = 2.4 eV on Ni)", "starting_structure": "a guess, made by putting other elements into another crystal's structure, with its cell estimated from like compounds, by learned potentials and a fit to DFT's volumes"}, "ground_state": {"method": "r²SCAN+U", "program": "dft", "energy_above_hull_meV_per_atom": 50, "band_gap_eV": 0.43, "band_gap_with_spin_orbit_eV": 0.43, "magnetic_order": "antiferromagnetic"}, "notes_on_the_results": {"notes": ["Spin–orbit coupling doesn't change the gap in r²SCAN+U on this structure, and so is taken not to change HSE06's."]}, "run_times": {"this_property": ["HSE06 single point with band energies (26 atoms, 15 k-points, bands at 3 k-points, spin-polarised): 80 s on 32 vCPUs (Intel Xeon)."]}}